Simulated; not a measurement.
{"formula": "Y11Ta5O28", "space_group": "C2/m", "property": "Bader charges", "method": {"name": "r²SCAN, with Bader's analysis of the density", "program": "our DFT code", "known_error": "In our tests on over 100 crystals, our DFT code's and VASP's mean charges of an element differed by 0.01 e in the median, and by about 0.3 e at most, in perchlorates, where our DFT code's match a calculation with all the electrons."}, "notes": ["Sites are numbered by element in the order of the structure's list, and are given only where an element's atoms differ by 0.05 e or more.", "A Bader charge is not an oxidation state: in a salt it's usually smaller, and in an alloy it also counts how the atoms share the space.", "Our own script averages the atoms' charges, and gives any maximum of the density on a bond between two like atoms of a non-metal or metalloid to those atoms.", "The values leave out spin–orbit coupling.", "The remaining notes are on the crystal's structure and ground state.", "r²SCAN can choose the wrong magnetic order, or give one to a crystal that really has none."], "caution": "The crystal's structure or ground state is in some doubt; see the notes after the results.", "structure": {"cell": {"a": 24.742, "b": 7.306, "c": 6.386, "beta": 99.92}, "sites": [["Y", "2a", 0, 0, 0], ["Y", "4e", 0.25, 0.25, 0], ["Y", "4h", 0, 0.2463, 0.5], ["Y", "4i", 0.1225, 0, 0.7798], ["Y", "4i", 0.2589, 0, 0.5197], ["Y", "4i", 0.3743, 0, 0.2801], ["Ta", "2b", 0, 0.5, 0], ["Ta", "8j", 0.1279, 0.2345, 0.2568], ["O", "4i", 0.027, 0, 0.7007], ["O", "4i", 0.0963, 0, 0.12], ["O", "4i", 0.2149, 0, 0.8022], ["O", "4i", 0.2849, 0, 0.2058], ["O", "4i", 0.3576, 0, 0.6458], ["O", "4i", 0.4664, 0, 0.2722], ["O", "8j", 0.0456, 0.3004, 0.1419], ["O", "8j", 0.0986, 0.2232, 0.5292], ["O", "8j", 0.144, 0.2736, 0.9648], ["O", "8j", 0.2075, 0.2228, 0.333]], "relaxed_in": "r²SCAN", "starting_structure": "a calculated one from the Materials Project"}, "values": {"mean_charges_e": {"Y": 2.26, "Ta": 2.86, "O": -1.4}, "charges_of_unlike_sites_e": {"Ta1": 3.05, "Ta2": 2.81, "O1": -1.44, "O2": -1.39, "O3": -1.48, "O4": -1.44, "O5": -1.36, "O6": -1.42, "O7": -1.35, "O8": -1.4, "O9": -1.38, "O10": -1.38}, "mean_basin_volumes_Å3": {"Y": 12.3, "Ta": 10.2, "O": 13.7}}, "ground_state": {"method": "r²SCAN", "program": "our DFT code", "energy_above_hull_meV_per_atom": 28, "magnetic_order": "ferromagnetic", "kind_of_order_is_decided_in_this_method": false}, "notes_on_the_results": {"notes": ["The remaining notes are on the crystal's structure and ground state.", "Another structure of this formula, one from the Materials Project in space group P1, lies 6 meV per atom below the crystal.", "Where a spin is spread over several atoms, as here, the gap in r²SCAN was typically about half of HSE06's in our tests."]}, "run_times": {"this_property": ["Our DFT code, r²SCAN single point with Bader charges (44 atoms, 75 k-points, spin-polarised): 80 s on 16 vCPUs (AMD EPYC)."]}}